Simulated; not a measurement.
{"material": "amorphous Hf₀.₈Al₀.₂O₁.₉ on Si", "family": "amorphous oxides melted in DFT on cubic channels", "design": {"channel": "Si", "host": "Hf", "guest": "Al", "share": 0.2, "nitrogen": 0}, "what": "one periodic stack of amorphous Hf₀.₈Al₀.₂O₁.₉ and Si(001), with two interfaces", "formula": "Al8Hf32O92Si88", "method": "A stack is periodic, with two abrupt interfaces on Si(001), and has no native oxide, interlayer, hydrogen or fixed charge. The insulator has just enough extra anions to take the electrons of the faces' cut bonds. The insulator was first melted and quenched between the faces by the learned potential PET-MAD. It was melted again by Langevin dynamics in r²SCAN (420 eV, Γ point, steps of 3 fs, every mass set to 25 u), for 3.6 ps at 4500 K, and cooled over 8.1 ps. The channel was held as the potential had left it, and its outer three planes were freed below 1100 K. Then r²SCAN relaxed it for up to about eight steps at one k-point, with the channel's inner planes held, and lined up the two sides by the potentials at their atoms. The insulator's edges are medians over 6 cells of the glass alone, which PET-MAD quenched and r²SCAN relaxed. They are from PBE0 with 1/ε∞ of exact exchange, in one snapshot of PET-MAD's zero-point and 300 K vibrations. The channel's edges are HSE06's at r²SCAN's lattice, with the valence edge raised as spin–orbit coupling raises r²SCAN's. The code is our DFT code, but for the channel's lattice and spin–orbit shift and the glass's ε∞, which are VASP's.", "check_against_measurements": {"summary": "This method failed its check, on eight pairs whose measured values were already known, all by internal photoemission in one group. The insulator's conduction edge over the channel's valence edge was 0.46 eV off about its mean miss (root mean square), where 0.35 was asked. The same stacks gave about 0.6 without the DFT melt, and one value for every pair would give 0.22. The edge lay 0.4 eV too low on silicon, on average, with ZrO₂'s 0.9 eV too low, and 0.4 eV too high on Ge and GaAs. Barriers for holes weren't scored. The channel's gap, which the barrier for electrons subtracts, is unchecked, as are the density, the permittivity and the bonds.", "properties": {}}, "caveats": ["The channel's faces keep much of the shape that the potential gave them. In trials, about three quarters of silicon's bonds to the insulator outlasted the DFT melt, and a third of Ge's and GaAs's. A silica-rich glass may melt only in part, as half or more of a silica layer's bonds outlasted it too.", "A stack has a gap if r²SCAN gives it over 0.3 eV at its one k-point. The others are averaged in, and the mean is unsound if they are the majority.", "By our own rule, a cell is partly crystallised if its cations' strongest Bragg peak is over half a perfect crystal's. Glassy ones have 0.15 to 0.4 of it, and some lie between.", "The hybrid's gaps of these glasses can miss those of real films by about 2 eV either way. Silica's is 9.9 eV against a measured 8.9 (Afanas'ev and Stesmans, 2000)."], "against_photoemission": "This very pair wasn't compared. In the check's HfO₂ on Si, the insulator's conduction edge over the channel's valence edge is 0.22 eV below the median of 3 series of measurements (whose values span 0.1 eV), and the barrier for holes is 0.84 eV above the median of 6 series of measurements (whose values span 0.6 eV). In the check's Hf₀.₉Si₀.₁O₂ on Si, without the DFT melt, the insulator's conduction edge over the channel's valence edge is 0.25 eV below one group's measured value, and the barrier for holes is 0.63 eV above one group's measured value. This design may miss by another amount.", "this_stack": {"electron_barrier_ev": 2.346, "hole_barrier_ev": 2.927, "r2scan_gap_at_one_k_point_ev": 0.015}, "mean_of_all_stacks": {"electron_barrier_ev": 1.958, "hole_barrier_ev": 3.315, "percent_with_a_gap": 50.0}, "partly_crystallised": false, "strongest_bragg_peak_of_the_cations": 0.304, "mean_atom_of_the_channel_faces": {"bonds_to_insulator_anions": 2.0, "bonds_to_insulator_cations": 0.062, "bonds_along_the_face": 0.0, "share_with_under_four_bonds": 0.062}, "largest_force_left_ev_angstrom": 0.736, "without_the_dft_melt": {"electron_barrier_ev": 1.441, "hole_barrier_ev": 3.831}, "share_of_face_bonds_that_outlasted_the_dft_melt": 0.75, "share_of_insulator_bonds_that_outlasted_it": 0.14, "oxygen_oxygen_bonds": 0, "structure_from_learned_potential": {"lattice_angstrom": [[10.88, 0.0, 0.0], [0.0, 10.88, 0.0], [0.0, 0.0, 31.049]], "sites_fractional": [["Si", 0.972, 0.9866, 0.4404], ["Si", 0.2785, 0.2885, 0.441], ["Si", 0.0363, 0.5189, 0.4426], ["Si", 0.2431, 0.7256, 0.443], ["Si", 0.527, 0.0366, 0.4345], ["Si", 0.7282, 0.2423, 0.4355], ["Si", 0.4931, 0.488, 0.4418], ["Si", 0.7734, 0.7716, 0.4413], ["Si", 0.1331, 0.3816, 0.3946], ["Si", 0.3751, 0.137, 0.3953], ["Si", 0.1298, 0.8772, 0.4012], ["Si", 0.3814, 0.6265, 0.3962], ["Si", 0.6238, 0.3823, 0.393], ["Si", 0.8745, 0.1299, 0.3946], ["Si", 0.6307, 0.8792, 0.3957], ["Si", 0.8822, 0.6247, 0.3995], ["Si", 0.0038, 0.2535, 0.3518], ["Si", 0.2503, 0.0019, 0.3536], ["Si", 0.0046, 0.7525, 0.3535], ["Si", 0.2556, 0.505, 0.3503], ["Si", 0.5002, 0.2551, 0.3496], ["Si", 0.7527, 0.0024, 0.3502], ["Si", 0.5032, 0.7537, 0.352], ["Si", 0.7558, 0.505, 0.3521], ["Si", 0.125, 0.125, 0.3066], ["Si", 0.375, 0.375, 0.3066], ["Si", 0.125, 0.625, 0.3066], ["Si", 0.375, 0.875, 0.3066], ["Si", 0.625, 0.125, 0.3066], ["Si", 0.875, 0.375, 0.3066], ["Si", 0.625, 0.625, 0.3066], ["Si", 0.875, 0.875, 0.3066], ["Si", 0.0, 0.0, 0.2628], ["Si", 0.25, 0.25, 0.2628], ["Si", 0.0, 0.5, 0.2628], ["Si", 0.25, 0.75, 0.2628], ["Si", 0.5, 0.0, 0.2628], ["Si", 0.75, 0.25, 0.2628], ["Si", 0.5, 0.5, 0.2628], ["Si", 0.75, 0.75, 0.2628], ["Si", 0.125, 0.375, 0.219], ["Si", 0.375, 0.125, 0.219], ["Si", 0.125, 0.875, 0.219], ["Si", 0.375, 0.625, 0.219], ["Si", 0.625, 0.375, 0.219], ["Si", 0.875, 0.125, 0.219], ["Si", 0.625, 0.875, 0.219], ["Si", 0.875, 0.625, 0.219], ["Si", 0.0, 0.25, 0.1752], ["Si", 0.25, 0.0, 0.1752], ["Si", 0.0, 0.75, 0.1752], ["Si", 0.25, 0.5, 0.1752], ["Si", 0.5, 0.25, 0.1752], ["Si", 0.75, 0.0, 0.1752], ["Si", 0.5, 0.75, 0.1752], ["Si", 0.75, 0.5, 0.1752], ["Si", 0.125, 0.125, 0.1314], ["Si", 0.375, 0.375, 0.1314], ["Si", 0.125, 0.625, 0.1314], ["Si", 0.375, 0.875, 0.1314], ["Si", 0.625, 0.125, 0.1314], ["Si", 0.875, 0.375, 0.1314], ["Si", 0.625, 0.625, 0.1314], ["Si", 0.875, 0.875, 0.1314], ["Si", 0.0004, 0.9996, 0.0865], ["Si", 0.2523, 0.2439, 0.089], ["Si", 0.0011, 0.502, 0.0857], ["Si", 0.243, 0.7519, 0.0867], ["Si", 0.5097, 0.9929, 0.0884], ["Si", 0.7502, 0.2447, 0.0875], ["Si", 0.5001, 0.5023, 0.0877], ["Si", 0.7579, 0.74, 0.0852], ["Si", 0.121, 0.3617, 0.0463], ["Si", 0.3846, 0.1205, 0.0478], ["Si", 0.1253, 0.8813, 0.0402], ["Si", 0.3647, 0.6209, 0.0447], ["Si", 0.6283, 0.3751, 0.0456], ["Si", 0.8682, 0.114, 0.0419], ["Si", 0.6246, 0.8584, 0.0431], ["Si", 0.8886, 0.6269, 0.0353], ["Si", 0.9776, 0.259, 0.0013], ["Si", 0.2802, 0.9896, 0.0015], ["Si", 0.0003, 0.7817, 0.9868], ["Si", 0.266, 0.4629, 0.0046], ["Si", 0.4847, 0.2644, 0.0045], ["Si", 0.7674, 0.9587, 0.9989], ["Si", 0.4659, 0.764, 0.0009], ["Si", 0.7731, 0.4689, 0.9997], ["O", 0.875, 0.8773, 0.4532], ["Al", 0.4447, 0.9615, 0.852], ["O", 0.5759, 0.0167, 0.555], ["O", 0.253, 0.6552, 0.881], ["O", 0.7551, 0.8459, 0.8291], ["O", 0.5125, 0.9129, 0.6368], ["O", 0.8375, 0.9756, 0.5738], ["Hf", 0.142, 0.818, 0.8804], ["O", 0.1374, 0.6236, 0.4574], ["O", 0.3414, 0.8388, 0.8552], ["O", 0.3727, 0.1666, 0.5801], ["O", 0.165, 0.9921, 0.8812], ["O", 0.8373, 0.6592, 0.6769], ["O", 0.8097, 0.5172, 0.5446], ["O", 0.0683, 0.4867, 0.8624], ["O", 0.5914, 0.1772, 0.6296], ["Hf", 0.9224, 0.8911, 0.8098], ["Hf", 0.6523, 0.6122, 0.5321], ["O", 0.29, 0.6535, 0.7782], ["Al", 0.8485, 0.147, 0.7481], ["O", 0.935, 0.2801, 0.5445], ["Hf", 0.8182, 0.207, 0.841], ["Hf", 0.964, 0.0874, 0.5465], ["O", 0.0071, 0.2015, 0.8676], ["O", 0.7705, 0.4456, 0.731], ["O", 0.7099, 0.7082, 0.8963], ["O", 0.7742, 0.3196, 0.4764], ["Al", 0.0712, 0.3281, 0.8404], ["O", 0.5547, 0.5871, 0.8555], ["Hf", 0.8292, 0.5801, 0.6166], ["O", 0.1641, 0.4609, 0.5789], ["O", 0.1327, 0.595, 0.7047], ["O", 0.2096, 0.1076, 0.7345], ["O", 0.7884, 0.7487, 0.5902], ["Hf", 0.3804, 0.1045, 0.7547], ["Hf", 0.0941, 0.4172, 0.7325], ["O", 0.5408, 0.2054, 0.9608], ["O", 0.9269, 0.0114, 0.7259], ["Hf", 0.4325, 0.8655, 0.5211], ["O", 0.2321, 0.2927, 0.8828], ["O", 0.9451, 0.8706, 0.8752], ["O", 0.1566, 0.347, 0.7926], ["Hf", 0.2419, 0.0529, 0.5892], ["O", 0.9832, 0.8757, 0.6614], ["O", 0.3212, 0.9098, 0.565], ["O", 0.8927, 0.0747, 0.8022], ["Hf", 0.1346, 0.7202, 0.7525], ["O", 0.2041, 0.5006, 0.9589], ["O", 0.8729, 0.8662, 0.9743], ["Hf", 0.576, 0.57, 0.9195], ["O", 0.548, 0.5352, 0.4882], ["O", 0.9677, 0.2659, 0.7315], ["O", 0.332, 0.4957, 0.651], ["O", 0.4592, 0.9813, 0.7949], ["Hf", 0.4376, 0.2985, 0.8635], ["O", 0.4422, 0.9651, 0.7123], ["Al", 0.5297, 0.163, 0.5743], ["O", 0.4571, 0.9868, 0.4766], ["O", 0.4476, 0.7173, 0.7071], ["Hf", 0.9167, 0.2737, 0.6681], ["O", 0.8059, 0.608, 0.8135], ["Hf", 0.2372, 0.4832, 0.8976], ["Hf", 0.6596, 0.8966, 0.5921], ["Hf", 0.3499, 0.8425, 0.6651], ["O", 0.5039, 0.6927, 0.9569], ["O", 0.6316, 0.135, 0.4514], ["O", 0.8775, 0.3655, 0.9892], ["Hf", 0.8253, 0.8655, 0.7014], ["O", 0.3748, 0.8777, 0.9872], ["O", 0.0034, 0.5479, 0.7712], ["Hf", 0.6029, 0.1096, 0.9108], ["O", 0.2134, 0.271, 0.4874], ["O", 0.076, 0.7678, 0.942], ["O", 0.004, 0.4465, 0.4893], ["O", 0.241, 0.0691, 0.9604], ["Hf", 0.5963, 0.0562, 0.6786], ["O", 0.0447, 0.4088, 0.6675], ["Hf", 0.4189, 0.5243, 0.7037], ["O", 0.0026, 0.6506, 0.607], ["Hf", 0.1191, 0.3417, 0.536], ["O", 0.2502, 0.7252, 0.6335], ["O", 0.0183, 0.1358, 0.6508], ["O", 0.9373, 0.7811, 0.7523], ["O", 0.7259, 0.7189, 0.4871], ["O", 0.7376, 0.9451, 0.6515], ["O", 0.7769, 0.0794, 0.8855], ["Al", 0.6772, 0.6938, 0.8369], ["O", 0.4911, 0.4389, 0.7616], ["Al", 0.3253, 0.3875, 0.7845], ["O", 0.6941, 0.9883, 0.954], ["O", 0.7569, 0.1936, 0.6986], ["Al", 0.9409, 0.5211, 0.8247], ["O", 0.4325, 0.4405, 0.91], ["O", 0.2446, 0.9973, 0.6504], ["O", 0.8054, 0.3894, 0.6305], ["Hf", 0.1676, 0.5594, 0.6346], ["O", 0.3758, 0.3639, 0.9939], ["O", 0.9063, 0.3655, 0.8253], ["Hf", 0.6288, 0.3318, 0.7378], ["O", 0.3455, 0.4629, 0.8352], ["O", 0.9964, 0.0542, 0.4867], ["O", 0.1975, 0.8548, 0.7162], ["Al", 0.8611, 0.394, 0.5135], ["Hf", 0.96, 0.8351, 0.601], ["O", 0.43, 0.1144, 0.8791], ["O", 0.7058, 0.4957, 0.954], ["Hf", 0.7674, 0.8837, 0.8976], ["Hf", 0.5458, 0.84, 0.7497], ["O", 0.3215, 0.7625, 0.4856], ["O", 0.5589, 0.4195, 0.6807], ["O", 0.5875, 0.3099, 0.5624], ["O", 0.7304, 0.2271, 0.7818], ["O", 0.6227, 0.2615, 0.8694], ["Hf", 0.1439, 0.146, 0.912], ["O", 0.6801, 0.9658, 0.732], ["O", 0.0742, 0.9488, 0.5713], ["O", 0.641, 0.5522, 0.6006], ["O", 0.5617, 0.7669, 0.5539], ["O", 0.2805, 0.4132, 0.7303], ["Hf", 0.623, 0.3743, 0.6194], ["Hf", 0.3867, 0.6641, 0.8319], ["O", 0.3887, 0.3851, 0.4527], ["O", 0.1226, 0.177, 0.565], ["O", 0.5806, 0.9375, 0.8833], ["O", 0.0894, 0.7945, 0.816], ["O", 0.3909, 0.2428, 0.8015], ["O", 0.0292, 0.2029, 0.9573], ["Hf", 0.8289, 0.6091, 0.7415], ["Hf", 0.0991, 0.0176, 0.6936], ["O", 0.7003, 0.7393, 0.7375], ["O", 0.5124, 0.1878, 0.7203], ["O", 0.5408, 0.7489, 0.805]]}, "structure_after_r2scan_melt": {"lattice_angstrom": [[10.88, 0.0, 0.0], [0.0, 10.88, 0.0], [0.0, 0.0, 31.049]], "sites_fractional": [["Si", 0.9668, 0.9829, 0.4427], ["Si", 0.2695, 0.2726, 0.4381], ["Si", 0.0228, 0.5206, 0.4401], ["Si", 0.243, 0.7132, 0.438], ["Si", 0.5238, 0.0146, 0.4409], ["Si", 0.7224, 0.2288, 0.4369], ["Si", 0.4816, 0.474, 0.4421], ["Si", 0.7758, 0.7655, 0.4373], ["Si", 0.1269, 0.376, 0.3949], ["Si", 0.3795, 0.1281, 0.3966], ["Si", 0.1315, 0.8793, 0.403], ["Si", 0.3787, 0.6129, 0.3937], ["Si", 0.6244, 0.3748, 0.3959], ["Si", 0.8716, 0.1238, 0.3956], ["Si", 0.6272, 0.8727, 0.3956], ["Si", 0.8815, 0.6257, 0.3947], ["Si", 0.9989, 0.2474, 0.3521], ["Si", 0.2525, 0.0005, 0.354], ["Si", 0.005, 0.756, 0.3523], ["Si", 0.2498, 0.4984, 0.3492], ["Si", 0.4988, 0.2508, 0.3503], ["Si", 0.7486, 0.9981, 0.35], ["Si", 0.4988, 0.7484, 0.3515], ["Si", 0.7523, 0.5016, 0.3522], ["Si", 0.125, 0.125, 0.3066], ["Si", 0.375, 0.375, 0.3066], ["Si", 0.125, 0.625, 0.3066], ["Si", 0.375, 0.875, 0.3066], ["Si", 0.625, 0.125, 0.3066], ["Si", 0.875, 0.375, 0.3066], ["Si", 0.625, 0.625, 0.3066], ["Si", 0.875, 0.875, 0.3066], ["Si", 0.0, 0.0, 0.2628], ["Si", 0.25, 0.25, 0.2628], ["Si", 0.0, 0.5, 0.2628], ["Si", 0.25, 0.75, 0.2628], ["Si", 0.5, 0.0, 0.2628], ["Si", 0.75, 0.25, 0.2628], ["Si", 0.5, 0.5, 0.2628], ["Si", 0.75, 0.75, 0.2628], ["Si", 0.125, 0.375, 0.219], ["Si", 0.375, 0.125, 0.219], ["Si", 0.125, 0.875, 0.219], ["Si", 0.375, 0.625, 0.219], ["Si", 0.625, 0.375, 0.219], ["Si", 0.875, 0.125, 0.219], ["Si", 0.625, 0.875, 0.219], ["Si", 0.875, 0.625, 0.219], ["Si", 0.0, 0.25, 0.1752], ["Si", 0.25, 0.0, 0.1752], ["Si", 0.0, 0.75, 0.1752], ["Si", 0.25, 0.5, 0.1752], ["Si", 0.5, 0.25, 0.1752], ["Si", 0.75, 0.0, 0.1752], ["Si", 0.5, 0.75, 0.1752], ["Si", 0.75, 0.5, 0.1752], ["Si", 0.125, 0.125, 0.1314], ["Si", 0.375, 0.375, 0.1314], ["Si", 0.125, 0.625, 0.1314], ["Si", 0.375, 0.875, 0.1314], ["Si", 0.625, 0.125, 0.1314], ["Si", 0.875, 0.375, 0.1314], ["Si", 0.625, 0.625, 0.1314], ["Si", 0.875, 0.875, 0.1314], ["Si", 0.9977, 0.0014, 0.0857], ["Si", 0.2489, 0.249, 0.0865], ["Si", 0.9961, 0.5035, 0.0873], ["Si", 0.2422, 0.7508, 0.0839], ["Si", 0.4988, 0.0044, 0.0846], ["Si", 0.7449, 0.2502, 0.0871], ["Si", 0.4955, 0.5048, 0.0846], ["Si", 0.7521, 0.7489, 0.0876], ["Si", 0.1181, 0.3748, 0.0442], ["Si", 0.3613, 0.1236, 0.0387], ["Si", 0.1128, 0.8749, 0.0373], ["Si", 0.371, 0.6238, 0.0382], ["Si", 0.6213, 0.3787, 0.0428], ["Si", 0.8658, 0.123, 0.0425], ["Si", 0.628, 0.8729, 0.0453], ["Si", 0.8764, 0.6281, 0.0437], ["Si", 0.9749, 0.2699, 0.0024], ["Si", 0.2664, 0.97, 0.9913], ["Si", 0.9899, 0.8137, 0.9718], ["Si", 0.2477, 0.488, 0.9977], ["Si", 0.4641, 0.2862, 0.9985], ["Si", 0.7548, 0.9836, 0.9964], ["Si", 0.4895, 0.7741, 0.9992], ["Si", 0.7737, 0.4821, 0.001], ["O", 0.8719, 0.8693, 0.4543], ["Al", 0.1978, 0.8871, 0.9102], ["O", 0.7472, 0.2833, 0.6418], ["O", 0.2344, 0.2176, 0.8097], ["O", 0.9202, 0.0635, 0.879], ["O", 0.2253, 0.4782, 0.5371], ["O", 0.2225, 0.9561, 0.5009], ["Hf", 0.0753, 0.5853, 0.8963], ["O", 0.1282, 0.622, 0.453], ["O", 0.6712, 0.2157, 0.8834], ["O", 0.5311, 0.3373, 0.7599], ["O", 0.0407, 0.9004, 0.9302], ["O", 0.9656, 0.711, 0.5664], ["O", 0.7704, 0.3041, 0.4775], ["O", 0.2527, 0.2391, 0.901], ["O", 0.0961, 0.1072, 0.5603], ["Hf", 0.0052, 0.7119, 0.7919], ["Hf", 0.862, 0.3755, 0.5259], ["O", 0.2967, 0.1243, 0.7347], ["Al", 0.5028, 0.744, 0.7467], ["O", 0.72, 0.769, 0.5761], ["Hf", 0.0774, 0.1631, 0.9009], ["Hf", 0.6475, 0.303, 0.7001], ["O", 0.5095, 0.8611, 0.8296], ["O", 0.1913, 0.7126, 0.7884], ["O", 0.6932, 0.4518, 0.8389], ["O", 0.7395, 0.4814, 0.559], ["Al", 0.5697, 0.9713, 0.7905], ["O", 0.7081, 0.7442, 0.8913], ["Hf", 0.1412, 0.1488, 0.6224], ["O", 0.4952, 0.1901, 0.694], ["O", 0.8322, 0.6195, 0.6493], ["O", 0.7067, 0.9727, 0.8728], ["O", 0.5044, 0.7343, 0.5428], ["Hf", 0.3194, 0.7909, 0.8299], ["Hf", 0.3493, 0.3108, 0.7335], ["O", 0.3538, 0.3849, 0.9808], ["O", 0.2408, 0.8966, 0.7128], ["Hf", 0.3582, 0.8653, 0.5251], ["O", 0.9825, 0.6866, 0.9431], ["O", 0.7844, 0.2323, 0.8154], ["O", 0.4764, 0.0518, 0.8989], ["Hf", 0.3954, 0.0318, 0.6939], ["O", 0.9674, 0.4098, 0.6712], ["O", 0.647, 0.6845, 0.7429], ["O", 0.0069, 0.8869, 0.7622], ["Hf", 0.1654, 0.9997, 0.758], ["O", 0.5044, 0.5146, 0.9011], ["O", 0.8465, 0.882, 0.9688], ["Hf", 0.6862, 0.5614, 0.8961], ["O", 0.5209, 0.5314, 0.4898], ["O", 0.398, 0.6619, 0.7131], ["O", 0.8378, 0.9357, 0.6791], ["O", 0.1645, 0.7385, 0.879], ["Hf", 0.3456, 0.1268, 0.8538], ["O", 0.3498, 0.7331, 0.6358], ["Al", 0.938, 0.0772, 0.5487], ["O", 0.4732, 0.9534, 0.4837], ["O", 0.9269, 0.7861, 0.8439], ["Hf", 0.7998, 0.0861, 0.6407], ["O", 0.7282, 0.9801, 0.7794], ["Hf", 0.3628, 0.4033, 0.9065], ["Hf", 0.8935, 0.7947, 0.6141], ["Hf", 0.6602, 0.6425, 0.534], ["O", 0.5407, 0.7771, 0.9505], ["O", 0.6285, 0.1209, 0.4519], ["O", 0.8764, 0.3773, 0.989], ["Hf", 0.8625, 0.9942, 0.7379], ["O", 0.3815, 0.8778, 0.0014], ["O", 0.413, 0.6781, 0.7909], ["Hf", 0.5438, 0.8742, 0.894], ["O", 0.1958, 0.2128, 0.4778], ["O", 0.8779, 0.5096, 0.8881], ["O", 0.9689, 0.4732, 0.4856], ["O", 0.0344, 0.2086, 0.96], ["Hf", 0.1996, 0.7499, 0.6691], ["O", 0.4621, 0.5348, 0.59], ["Hf", 0.761, 0.5857, 0.7121], ["O", 0.9695, 0.4454, 0.5804], ["Hf", 0.464, 0.5888, 0.6527], ["O", 0.786, 0.16, 0.711], ["O", 0.8807, 0.9802, 0.5898], ["O", 0.284, 0.453, 0.7724], ["O", 0.7302, 0.6947, 0.4803], ["O", 0.9833, 0.1485, 0.653], ["O", 0.0108, 0.1127, 0.7462], ["Al", 0.5885, 0.144, 0.9245], ["O", 0.4393, 0.3027, 0.8574], ["Al", 0.289, 0.6112, 0.7544], ["O", 0.6684, 0.0488, 0.9603], ["O", 0.3526, 0.4241, 0.6838], ["Al", 0.7794, 0.1155, 0.8567], ["O", 0.9935, 0.3645, 0.7806], ["O", 0.9005, 0.6362, 0.7497], ["O", 0.6227, 0.4779, 0.6762], ["Hf", 0.3717, 0.5761, 0.5352], ["O", 0.7113, 0.5319, 0.9576], ["O", 0.0299, 0.5448, 0.8298], ["Hf", 0.9574, 0.2859, 0.7224], ["O", 0.2288, 0.4762, 0.8681], ["O", 0.9882, 0.0485, 0.4918], ["O", 0.2498, 0.7098, 0.5538], ["Al", 0.1485, 0.0895, 0.5063], ["Hf", 0.1069, 0.5918, 0.5661], ["O", 0.1911, 0.0256, 0.8798], ["O", 0.0201, 0.3045, 0.8635], ["Hf", 0.8798, 0.4014, 0.8342], ["Hf", 0.1563, 0.3817, 0.8156], ["O", 0.34, 0.7223, 0.4779], ["O", 0.5849, 0.7242, 0.6508], ["O", 0.6413, 0.9969, 0.6275], ["O", 0.5143, 0.1147, 0.812], ["O", 0.5096, 0.2623, 0.9494], ["Hf", 0.8562, 0.8716, 0.8916], ["O", 0.2767, 0.9601, 0.8077], ["O", 0.2836, 0.0628, 0.6474], ["O", 0.0535, 0.8218, 0.6429], ["O", 0.1445, 0.5873, 0.6274], ["O", 0.8657, 0.2159, 0.5548], ["Hf", 0.1588, 0.4421, 0.6683], ["Hf", 0.5954, 0.2929, 0.8216], ["O", 0.3725, 0.374, 0.4544], ["O", 0.1852, 0.3176, 0.6233], ["O", 0.1485, 0.3136, 0.7169], ["O", 0.1961, 0.5254, 0.9493], ["O", 0.3569, 0.844, 0.8925], ["O", 0.4947, 0.9119, 0.7414], ["Hf", 0.8384, 0.4465, 0.624], ["Hf", 0.5619, 0.8462, 0.603], ["O", 0.4191, 0.9361, 0.5791], ["O", 0.1701, 0.6041, 0.7108], ["O", 0.7892, 0.4009, 0.7315]]}, "structure_after_r2scan": {"lattice_angstrom": [[10.88, 0.0, 0.0], [0.0, 10.88, 0.0], [0.0, 0.0, 31.049]], "sites_fractional": [["Si", 0.9704, 0.9812, 0.4451], ["Si", 0.2676, 0.2596, 0.4361], ["Si", 0.0246, 0.516, 0.4412], ["Si", 0.2448, 0.708, 0.4403], ["Si", 0.5279, 0.0134, 0.4383], ["Si", 0.7215, 0.2317, 0.4395], ["Si", 0.4729, 0.4687, 0.4424], ["Si", 0.7754, 0.7634, 0.4416], ["Si", 0.1245, 0.3722, 0.3949], ["Si", 0.3803, 0.119, 0.3944], ["Si", 0.1313, 0.8737, 0.4033], ["Si", 0.3786, 0.6119, 0.3928], ["Si", 0.6207, 0.3747, 0.3957], ["Si", 0.8725, 0.1247, 0.3977], ["Si", 0.6315, 0.8684, 0.3956], ["Si", 0.8799, 0.622, 0.3967], ["Si", 0.9975, 0.2479, 0.352], ["Si", 0.248, 0.9964, 0.353], ["Si", 0.004, 0.7532, 0.3537], ["Si", 0.2478, 0.4957, 0.3498], ["Si", 0.4991, 0.2498, 0.3507], ["Si", 0.7516, 0.9983, 0.3516], ["Si", 0.5007, 0.7479, 0.3517], ["Si", 0.7498, 0.5004, 0.3525], ["Si", 0.125, 0.125, 0.3066], ["Si", 0.375, 0.375, 0.3066], ["Si", 0.125, 0.625, 0.3066], ["Si", 0.375, 0.875, 0.3066], ["Si", 0.625, 0.125, 0.3066], ["Si", 0.875, 0.375, 0.3066], ["Si", 0.625, 0.625, 0.3066], ["Si", 0.875, 0.875, 0.3066], ["Si", 0.0, 0.0, 0.2628], ["Si", 0.25, 0.25, 0.2628], ["Si", 0.0, 0.5, 0.2628], ["Si", 0.25, 0.75, 0.2628], ["Si", 0.5, 0.0, 0.2628], ["Si", 0.75, 0.25, 0.2628], ["Si", 0.5, 0.5, 0.2628], ["Si", 0.75, 0.75, 0.2628], ["Si", 0.125, 0.375, 0.219], ["Si", 0.375, 0.125, 0.219], ["Si", 0.125, 0.875, 0.219], ["Si", 0.375, 0.625, 0.219], ["Si", 0.625, 0.375, 0.219], ["Si", 0.875, 0.125, 0.219], ["Si", 0.625, 0.875, 0.219], ["Si", 0.875, 0.625, 0.219], ["Si", 0.0, 0.25, 0.1752], ["Si", 0.25, 0.0, 0.1752], ["Si", 0.0, 0.75, 0.1752], ["Si", 0.25, 0.5, 0.1752], ["Si", 0.5, 0.25, 0.1752], ["Si", 0.75, 0.0, 0.1752], ["Si", 0.5, 0.75, 0.1752], ["Si", 0.75, 0.5, 0.1752], ["Si", 0.125, 0.125, 0.1314], ["Si", 0.375, 0.375, 0.1314], ["Si", 0.125, 0.625, 0.1314], ["Si", 0.375, 0.875, 0.1314], ["Si", 0.625, 0.125, 0.1314], ["Si", 0.875, 0.375, 0.1314], ["Si", 0.625, 0.625, 0.1314], ["Si", 0.875, 0.875, 0.1314], ["Si", 0.9994, 0.9986, 0.0857], ["Si", 0.2496, 0.2498, 0.087], ["Si", 0.9998, 0.5039, 0.0877], ["Si", 0.2465, 0.7491, 0.084], ["Si", 0.4997, 0.0054, 0.0855], ["Si", 0.7457, 0.2491, 0.0865], ["Si", 0.4981, 0.5038, 0.0863], ["Si", 0.7562, 0.7448, 0.088], ["Si", 0.1245, 0.3778, 0.0447], ["Si", 0.367, 0.1303, 0.0386], ["Si", 0.1187, 0.8759, 0.0375], ["Si", 0.3773, 0.628, 0.0389], ["Si", 0.6234, 0.3803, 0.0421], ["Si", 0.8732, 0.1242, 0.0425], ["Si", 0.6353, 0.8742, 0.0465], ["Si", 0.8844, 0.6299, 0.0422], ["Si", 0.9847, 0.2683, 0.0021], ["Si", 0.2747, 0.9743, 0.9923], ["Si", 0.9977, 0.8252, 0.9735], ["Si", 0.2475, 0.4956, 0.9979], ["Si", 0.4639, 0.2918, 0.9985], ["Si", 0.7583, 0.9877, 0.9987], ["Si", 0.4988, 0.7778, 0.0001], ["Si", 0.7823, 0.4778, 0.0014], ["O", 0.8703, 0.8744, 0.4554], ["Al", 0.2207, 0.8846, 0.9115], ["O", 0.774, 0.2703, 0.6445], ["O", 0.2785, 0.2162, 0.802], ["O", 0.9424, 0.0537, 0.8792], ["O", 0.2277, 0.4859, 0.5371], ["O", 0.2315, 0.9424, 0.5091], ["Hf", 0.0857, 0.5933, 0.899], ["O", 0.1262, 0.6217, 0.4528], ["O", 0.6955, 0.2114, 0.8877], ["O", 0.5588, 0.3237, 0.763], ["O", 0.0612, 0.9112, 0.9336], ["O", 0.9712, 0.7025, 0.5724], ["O", 0.7691, 0.3042, 0.4815], ["O", 0.26, 0.2484, 0.8859], ["O", 0.1113, 0.1096, 0.5625], ["Hf", 0.0294, 0.7021, 0.7956], ["Hf", 0.8665, 0.3783, 0.529], ["O", 0.3188, 0.0991, 0.7326], ["Al", 0.5183, 0.7294, 0.7423], ["O", 0.7364, 0.7971, 0.5882], ["Hf", 0.0922, 0.1523, 0.9018], ["Hf", 0.67, 0.2805, 0.7071], ["O", 0.5298, 0.853, 0.8317], ["O", 0.2127, 0.7003, 0.7917], ["O", 0.7194, 0.4435, 0.8389], ["O", 0.7553, 0.49, 0.5659], ["Al", 0.5847, 0.9573, 0.7902], ["O", 0.725, 0.74, 0.8918], ["Hf", 0.166, 0.1555, 0.6233], ["O", 0.5128, 0.1823, 0.6998], ["O", 0.8542, 0.6154, 0.6554], ["O", 0.7295, 0.9675, 0.8767], ["O", 0.5254, 0.7081, 0.5495], ["Hf", 0.3437, 0.7811, 0.8315], ["Hf", 0.3667, 0.2795, 0.7399], ["O", 0.357, 0.3961, 0.9775], ["O", 0.2515, 0.8793, 0.7151], ["Hf", 0.3772, 0.8545, 0.5245], ["O", 0.9719, 0.71, 0.9389], ["O", 0.8078, 0.2207, 0.8187], ["O", 0.4924, 0.0488, 0.8984], ["Hf", 0.4296, 0.0035, 0.6866], ["O", 0.9871, 0.4077, 0.677], ["O", 0.6637, 0.6677, 0.7376], ["O", 0.0248, 0.8701, 0.7642], ["Hf", 0.1897, 0.991, 0.7584], ["O", 0.5283, 0.5138, 0.8974], ["O", 0.8566, 0.8952, 0.9705], ["Hf", 0.7114, 0.5577, 0.8963], ["O", 0.5073, 0.5116, 0.4907], ["O", 0.414, 0.6452, 0.7077], ["O", 0.8583, 0.9245, 0.679], ["O", 0.1797, 0.7438, 0.8804], ["Hf", 0.3672, 0.1164, 0.8504], ["O", 0.3903, 0.8248, 0.6474], ["Al", 0.9515, 0.0771, 0.5517], ["O", 0.4766, 0.9399, 0.4785], ["O", 0.9485, 0.7739, 0.8467], ["Hf", 0.8407, 0.0916, 0.6465], ["O", 0.7443, 0.9603, 0.7798], ["Hf", 0.3967, 0.3969, 0.9055], ["Hf", 0.9108, 0.793, 0.6224], ["Hf", 0.6989, 0.6642, 0.5477], ["O", 0.5564, 0.7731, 0.9524], ["O", 0.6244, 0.1227, 0.4529], ["O", 0.8818, 0.3706, 0.987], ["Hf", 0.8818, 0.9768, 0.741], ["O", 0.3902, 0.8794, 0.9995], ["O", 0.4331, 0.6723, 0.7874], ["Hf", 0.5663, 0.8701, 0.8963], ["O", 0.2039, 0.1984, 0.4775], ["O", 0.8998, 0.5096, 0.8891], ["O", 0.9723, 0.4652, 0.4867], ["O", 0.0507, 0.2058, 0.9602], ["Hf", 0.2346, 0.745, 0.6701], ["O", 0.4477, 0.4986, 0.5974], ["Hf", 0.7913, 0.5642, 0.7173], ["O", 0.9839, 0.445, 0.5832], ["Hf", 0.4966, 0.5343, 0.657], ["O", 0.8126, 0.1459, 0.7137], ["O", 0.8996, 0.9844, 0.5949], ["O", 0.2992, 0.4442, 0.7778], ["O", 0.7361, 0.7014, 0.4873], ["O", 0.0082, 0.1475, 0.6576], ["O", 0.0299, 0.0985, 0.7493], ["Al", 0.5978, 0.1449, 0.9253], ["O", 0.4694, 0.2913, 0.8584], ["Al", 0.3068, 0.5984, 0.7556], ["O", 0.671, 0.0514, 0.9629], ["O", 0.3693, 0.4072, 0.6907], ["Al", 0.7994, 0.1111, 0.8619], ["O", 0.0289, 0.35, 0.7853], ["O", 0.9166, 0.6144, 0.7586], ["O", 0.6532, 0.4502, 0.6786], ["Hf", 0.391, 0.5626, 0.5409], ["O", 0.721, 0.5277, 0.9578], ["O", 0.059, 0.5346, 0.8328], ["Hf", 0.9855, 0.2751, 0.7285], ["O", 0.2541, 0.4846, 0.8755], ["O", 0.9972, 0.0396, 0.4952], ["O", 0.2762, 0.7094, 0.5618], ["Al", 0.1603, 0.0781, 0.5088], ["Hf", 0.1283, 0.596, 0.5725], ["O", 0.2172, 0.0252, 0.8817], ["O", 0.0332, 0.2952, 0.8659], ["Hf", 0.9064, 0.3988, 0.8345], ["Hf", 0.1913, 0.3718, 0.8259], ["O", 0.3361, 0.7104, 0.4811], ["O", 0.5902, 0.675, 0.6411], ["O", 0.5932, 0.981, 0.653], ["O", 0.5351, 0.1037, 0.8106], ["O", 0.5076, 0.2617, 0.9486], ["Hf", 0.8794, 0.8612, 0.8942], ["O", 0.2986, 0.9502, 0.8098], ["O", 0.3058, 0.0701, 0.6455], ["O", 0.0795, 0.8085, 0.646], ["O", 0.1976, 0.5835, 0.6317], ["O", 0.8794, 0.2165, 0.557], ["Hf", 0.185, 0.4373, 0.6745], ["Hf", 0.6242, 0.2841, 0.8227], ["O", 0.3682, 0.3628, 0.45], ["O", 0.201, 0.3246, 0.6241], ["O", 0.1707, 0.2953, 0.7178], ["O", 0.1742, 0.5446, 0.9555], ["O", 0.3781, 0.8346, 0.8941], ["O", 0.5119, 0.8944, 0.7425], ["Hf", 0.8609, 0.4401, 0.6286], ["Hf", 0.5518, 0.843, 0.6137], ["O", 0.4632, 0.9394, 0.5706], ["O", 0.1881, 0.6, 0.7139], ["O", 0.8106, 0.3812, 0.7384]]}, "definitions": "The barrier for holes is the channel's valence edge less the insulator's, and that for electrons is the insulator's conduction edge less the channel's. By our own rule, the glass's valence edge passes over one filled level for every 20 anions, which in oxides usually puts it 0.2 to 0.7 eV under the highest, and with nitrogen can put it further. Its conduction edge passes over up to as many empty levels that are spread over fewer than ten atoms.", "run_times": ["r²SCAN and HSE06 on the channel's crystal in our DFT code (8 atoms): 26 s on 16 vCPUs (Intel Xeon).", "melt, quench and vibrations of the glass with PET-MAD, 6 runs (116 atoms): 1,861 to 2,797 s each on 4 vCPUs (AMD EPYC).", "r²SCAN relaxation of the glass in our DFT code, 6 runs (116 atoms): 190 to 754 s each on 16 vCPUs (AMD EPYC, Intel Xeon).", "levels of the glass in our DFT code, once with HSE06 and twice with dielectric-dependent PBE0, 6 runs (116 atoms): 586 to 992 s each on 16 vCPUs (AMD EPYC, Intel Xeon).", "melt and quench of the insulator on the channel with PET-MAD, 4 runs (220 atoms): 647 to 1,060 s each on 16 vCPUs (AMD EPYC, Intel Xeon).", "r²SCAN dynamics of the stack in our DFT code, 156 runs (220 atoms): 534 to 2,796 s each on 16 vCPUs (AMD EPYC, Intel Xeon).", "r²SCAN relaxation of the stack in our DFT code, 8 runs (220 atoms): 134 to 269 s each on 16 vCPUs (AMD EPYC)."]}